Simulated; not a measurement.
{"formula": "Ac2O2Te", "space_group": "I4/mmm", "property": "Bader charges", "method": {"name": "r²SCAN, with Bader's analysis of the density", "program": "our DFT code", "known_error": "In our tests on over 100 crystals, our DFT code's and VASP's mean charges of an element differed by 0.01 e in the median, and by about 0.3 e at most, in perchlorates, where our DFT code's match a calculation with all the electrons."}, "notes": ["A Bader charge is not an oxidation state: in a salt it's usually smaller, and in an alloy it also counts how the atoms share the space.", "Our own script averages the atoms' charges, and gives any maximum of the density on a bond between two like atoms of a non-metal or metalloid to those atoms.", "The values leave out spin–orbit coupling.", "The remaining notes are on the crystal's structure and ground state.", "The gap in r²SCAN is typically 20 to 30% too narrow, by our tests.", "With spin–orbit coupling a gap in r²SCAN is usually too narrow, so it needn't be nearer the real one than the gap without."], "values": {"mean_charges_e": {"Ac": 2.15, "O": -1.45, "Te": -1.39}, "mean_basin_volumes_Å3": {"Ac": 23.9, "O": 14.8, "Te": 46.2}}, "structure": {"cell": {"a": 4.258, "c": 13.64}, "sites": [["Ac", "4e", 0, 0, 0.3426], ["O", "4d", 0, 0.5, 0.25], ["Te", "2a", 0, 0, 0]], "relaxed_in": "r²SCAN", "starting_structure": "a calculated one from the Alexandria database"}, "ground_state": {"method": "r²SCAN", "program": "our DFT code", "energy_above_hull_meV_per_atom": 0, "magnetic_order": "none"}, "run_times": {"this_property": ["Our DFT code, r²SCAN single point with Bader charges (5 atoms, 288 k-points): 11 s on 4 vCPUs (Intel Xeon)."]}}